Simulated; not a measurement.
{"formula": "BaV8O21", "space_group": "P-1", "property": "point defect", "of": {"defect": "O vacancy", "site": ["O", "2i", 0.321, 0.6861, 0.7428]}, "method": {"name": "HSE06 supercell at one k-point, with the atoms held where r²SCAN left them after a search in PBEsol, and corrected for its size", "program": "VASP 6.6.1, with our DFT code for the band gap and the permittivities, and pydefect 0.10.1 for the correction", "known_error": "Seven anion vacancies' levels were 0.5 eV from measured ones on average."}, "notes": ["But for a few atoms, the crystal's cell is nearly 2 copies of a smaller one. The smaller cell's bands and phonon branches are folded into this one's zone, so a gap may be direct, or a state or mode lie at Γ, only by that folding.", "In such a compound of V, HSE06's gap may be too wide as well as too narrow, and the levels' depths err with it.", "The remaining notes are on the crystal's structure and ground state.", "The gap in r²SCAN is typically 20 to 30% too narrow, by our tests."], "caution": "Some of these results are doubtful; see the notes after them.", "values": {"host_band_gap_eV": 2.41, "stable_charges": [2, 1, 0], "further_charges_may_be_stable": true, "transition_levels": [{"charges": "+2/+1", "above_valence_band_eV": null, "below_conduction_band_eV": null}, {"charges": "+1/0", "above_valence_band_eV": null, "below_conduction_band_eV": null}]}, "structure": {"cell": {"a": 7.108, "b": 7.745, "c": 14.863, "alpha": 89.04, "beta": 89.86, "gamma": 76.87}, "sites": [["Ba", "2i", 0.2364, 0.053, 0.689], ["V", "2i", 0.0445, 0.8197, 0.9249], ["V", "2i", 0.083, 0.6637, 0.5214], ["V", "2i", 0.0712, 0.6195, 0.7293], ["V", "2i", 0.1568, 0.3772, 0.9275], ["V", "2i", 0.3426, 0.625, 0.0725], ["V", "2i", 0.4306, 0.3813, 0.269], ["V", "2i", 0.4117, 0.3397, 0.4762], ["V", "2i", 0.4553, 0.1803, 0.0753], ["O", "1a", 0, 0, 0], ["O", "1d", 0.5, 0, 0], ["O", "2i", 0.0249, 0.9098, 0.8264], ["O", "2i", 0.0319, 0.8154, 0.4455], ["O", "2i", 0.0639, 0.7698, 0.6242], ["O", "2i", 0.0959, 0.6111, 0.0335], ["O", "2i", 0.1071, 0.5716, 0.8587], ["O", "2i", 0.1423, 0.4236, 0.4667], ["O", "2i", 0.1325, 0.4251, 0.6878], ["O", "2i", 0.1727, 0.3335, 0.2611], ["O", "2i", 0.1913, 0.2344, 0.0492], ["O", "2i", 0.1931, 0.2236, 0.8555], ["O", "2i", 0.303, 0.7777, 0.1427], ["O", "2i", 0.3086, 0.765, 0.9514], ["O", "2i", 0.321, 0.6861, 0.7428], ["O", "2i", 0.3526, 0.5862, 0.523], ["O", "2i", 0.3907, 0.5706, 0.3123], ["O", "2i", 0.3927, 0.4274, 0.1408], ["O", "2i", 0.4026, 0.3872, 0.9652], ["O", "2i", 0.4324, 0.191, 0.5536], ["O", "2i", 0.4489, 0.2289, 0.3752], ["O", "2i", 0.4837, 0.0892, 0.1734]], "relaxed_in": "r²SCAN", "starting_structure": "a calculated one from the Materials Project"}, "ground_state": {"method": "r²SCAN", "program": "our DFT code", "energy_above_hull_meV_per_atom": 9, "magnetic_order": "none"}, "notes_on_the_results": {"notes": ["Charges from +2 to 0 were calculated, in a supercell of 120 atoms whose images lie 9.2 Å apart. There, at one mean-value k-point, away from Γ, VASP relaxed nine defect structures with PBEsol, and then, with r²SCAN, the best at each charge that the defect held. A relaxation stops, often at its first step in the second functional, once it is predicted to gain under 4 meV more in the first or 8 meV in the second, and that gain is counted. One that runs out of steps may have up to 50 meV left. The size correction (after Kumagai and Oba) uses a static permittivity of 13 to 31 by axis. Of three sites it is on the one that is lowest at a charge of +2, by 0.14 and 2.09 eV in PBEsol. Its other charges were started only there, and on another site its levels may differ. Of the 22 sites that O has, only three were calculated.", "VASP then ran HSE06 on two of the defect's structures and on the perfect cell, with the atoms held. Those are the states that were stable in r²SCAN or might become so, and the hybrid hasn't tested any other charge. The valence-band top is the perfect cell's highest level, moved by r²SCAN's step from its k-point to the true top, and the gap of 2.4 eV is HSE06's by our DFT code.", "A carrier is widely spread in the hybrid. In so small a cell its exchange with itself and the size correction then make its level too deep, so that isn't settled.", "As the Fermi level rises through the gap, the defect's charge goes from +2 to +1, then 0. (+2/+1) isn't settled, and came out 2.08 eV above the valence-band top and 0.33 eV below the conduction-band bottom. (+1/0) isn't settled: at a charge of 0, a further electron may well be held like the one before it, but this method can't show by how much. It isn't known whether the defect can turn negative.", "Counting from the valence-band top, the study from r²SCAN's energies, in the same gap, has (+2/+1) shallow, about 0.19 eV from the conduction-band bottom by a hydrogen-like model; (+1/0) shallow, about 0.046 eV from the conduction-band bottom by a hydrogen-like model.", "At a charge of +2, its 2 nearest V (at first 1.73 to 1.97 Å away) move by 0.1 to 0.4 Å outwards. At a charge of +1, with one unpaired electron and 65% of the atoms' spin on eight V, its 2 nearest V (at first 1.73 to 1.97 Å away) move by up to 0.4 Å outwards.", "At a charge of +1, HSE06 leaves a force of 1.4 eV/Å, net of any in the perfect cell, on an atom, so that state might gain up to some tenths of an eV by relaxing. At a charge of +1 a carrier has a wide orbital, which in so small a cell gains up to 0.08 eV too much by exchange with itself, so it may be bound that much less."]}, "run_times": {"this_property": ["Our DFT code, r²SCAN single point (60 atoms, 18 k-points): 47 s on 4 vCPUs (Intel Xeon 6975P-C).", "Our DFT code, HSE06 single point (60 atoms, 12 k-points): 5.7 min on 32 vCPUs (Intel Xeon).", "Our DFT code, r²SCAN single point with band energies (60 atoms, 24 k-points, bands at 4 k-points): 18 s on 16 vCPUs (AMD EPYC).", "Our DFT code, r²SCAN DFPT Γ-point phonons, permittivity and Born charges with their ground state (60 atoms, 32 k-points, further k-points of its own for the field's response): 32 min on 16 vCPUs (AMD EPYC).", "pydefect, finite-size charge corrections, 9 runs: 2 to 4 s each on 4 vCPUs, summing to 25 s.", "Its runs, timed or not, include those on the perfect crystal, and the semilocal search for the defect's structures."]}}